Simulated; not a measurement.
{"formula": "Cs2NbOCl5", "space_group": "I4mm", "property": "relaxed structure and formation energy", "method": {"name": "r²SCAN+rVV10", "program": "dft"}, "notes": ["A learned potential took the relaxation's first steps, and DFT finished it. No distortion of lower symmetry was looked for, except any that an order of spins or orbitals brings, so the crystal may be unstable against one.", "The hull is built from a list of measured and predicted phases of these elements, in the same method. Most of those were relaxed by a learned potential and then loosely by DFT, which in a few left the potential's cell as it was.", "In our tests the cohesive energies of 22 transition metals missed by 0.4 eV per atom on average, and a compound carries its elements' errors in proportion.", "A label such as Cl1 counts that element's sites, in the structure's order.", "The formation energy is relative to bcc Cs, bcc Nb, O₂ molecules and Cl₂ molecules.", "Our list of phases has no other structure of this formula, so none was compared.", "The gap of a halide in r²SCAN+rVV10 is typically 25 to 35% too narrow, by our tests."], "structure": {"cell": {"a": 7.01, "c": 10.568}, "sites": [["Cs", "4b", 0, 0.5, 0], ["Nb", "2a", 0, 0, 0.2301], ["O", "2a", 0, 0, 0.0672], ["Cl", "2a", 0, 0, 0.4808], ["Cl", "8c", 0.2431, 0.2431, 0.2514]], "relaxed_in": "r²SCAN+rVV10", "before_relaxation": {"source": "a calculated one from the Alexandria database", "space_group": "I4mm", "cell": {"a": 7.264, "c": 11.071}, "sites": [["Cs", "4b", 0, 0.5, 0], ["Nb", "2a", 0, 0, 0.232], ["O", "2a", 0, 0, 0.073], ["Cl", "2a", 0, 0, 0.4738], ["Cl", "8c", 0.2365, 0.2365, 0.2522]]}}, "values": {"formation_energy_eV_per_atom": -2.207, "energy_above_hull_meV_per_atom": 0, "cohesive_energy_eV_per_atom": 4.18, "band_gap_eV": 2.39, "gap_is_direct": false, "least_direct_gap_eV": 2.45, "density_g_per_cm3": 3.53, "volume_Å3_per_atom": 28.85, "magnetic_order": "none", "dimensions_of_bonding": 3, "is_polar": true, "nearest_neighbours_Å": {"Nb–O": 1.72, "Nb–Cl": 2.42, "Cs–Cl": 3.51}, "neighbours": {"Cs": "10 Cl (2 at 3.51, 4 at 3.61 and 4 at 3.63 Å) and 2 O at 3.58 Å [CsCl₁₀O₂ cuboctahedron]", "Nb": "1 O at 1.72 Å and 5 Cl (4 at 2.42 and 1 at 2.65 Å) [NbOCl₅ octahedron, uneven bonds, angles 85 to 95°]", "O": "1 Nb at 1.72 Å and 4 Cs at 3.58 Å", "Cl1": "1 Nb at 2.65 Å and 4 Cs at 3.51 Å", "Cl2": "1 Nb at 2.42 Å and 4 Cs (2 at 3.61 and 2 at 3.63 Å)"}, "lowest_mixture_of_other_formulas": [{"formula": "Cs2Nb3O5Cl7", "space_group": "C2/c", "share_of_atoms": 0.378, "formation_energy_eV_per_atom": -2.395, "structure_is_from": "the Materials Project"}, {"formula": "CsNbCl6", "space_group": "C2/c", "share_of_atoms": 0.356, "formation_energy_eV_per_atom": -1.857, "structure_is_from": "the Materials Project"}, {"formula": "CsCl", "space_group": "Pm-3m", "share_of_atoms": 0.267, "formation_energy_eV_per_atom": -2.341, "structure_is_from": "the Materials Project"}], "energy_above_that_mixture_meV_per_atom": -17}, "notes_on_the_results": {"notes": ["The relaxed crystal is itself among the listed phases, one from Alexandria.", "No moments survive from a start with parallel spins.", "The band gap is indirect, from Γ to the zone-boundary point k = (0, 0, 1). The least direct gap lies at Γ. Here k is in the reciprocal axes of the conventional cell."], "on_the_method": {"known_error": "On compounds with a large volume per atom in our tests, it missed measured formation enthalpies by 0.06 eV per atom and volumes by 1.7% on average. Its competing phases and elements may have used any of our builds. Put on one zero, their energies agreed within 0.13 meV per atom in nine of ten, but about one magnetic run in fifty ended in another state."}}, "run_times": {"relaxation_and_ground_state": ["The learned potential PET-MAD, first guess at the structure, which DFT may not use (9 atoms): 16 s on 4 vCPUs (Intel Xeon).", "r²SCAN+rVV10 single point, 2 runs (9 atoms): 22 s (144 k-points) and 31 s (75 k-points, spin-polarised) on 4 vCPUs (Intel Xeon).", "r²SCAN+rVV10 relaxation (9 atoms, 75 k-points, 6 steps): 28 s on 4 vCPUs (Intel Xeon).", "r²SCAN+rVV10 single point with band energies, 2 runs (9 atoms, 75 k-points): 15 s (bands at 6 k-points) and 26 s (bands at 42 k-points) on 4 vCPUs (Intel Xeon).", "Together these used 9.2 vCPU-minutes."]}}